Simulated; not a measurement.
{"formula": "V2O3F", "space_group": "Imma", "property": "magnetic ordering temperature, exchange couplings and magnons", "method": {"name": "r²SCAN+U (U = 1 eV on V) fit to collinear orders' energies, with a classical Monte Carlo", "program": "The DFT code and UppASD 6.0.2", "known_error": "On oxides and fluorides with a U it was mostly too low, and came within a quarter of the measured ordering temperature for 7 of 9 in our first test but only 1 of 11 in a second, where it gave 0.1 to 2 times the measured one, and it was far too high for a ferromagnetic iodide."}, "notes": ["These values belong to the calculated collinear order, which may well not be the real one, and another order would have others.", "The Curie–Weiss temperature is much rougher than an ordering temperature, and can have the wrong sign where couplings compete.", "A coupling's neighbours are the number of such pairs that an atom of its first site has, on average.", "With a U the couplings and magnons may still be too strong. Classical spins order too low, which can hide that in the temperature.", "An element's sites are numbered as they come in the structure.", "The remaining notes are on the crystal's structure and ground state.", "In our tests on oxides, the gap in r²SCAN with a U missed measured ones by 0.5 eV on average, and was about as often too wide as too narrow.", "r²SCAN+U can choose the wrong magnetic order, or give one to a crystal that really has none."], "caution": "Some of these results are doubtful; see the notes after them.", "structure": {"cell": {"a": 5.929, "b": 6.29, "c": 6.759}, "sites": [["V", "4c", 0.25, 0.25, 0.25], ["V", "4e", 0, 0.25, 0.7044], ["O", "4e", 0, 0.25, 0.4443], ["O", "8g", 0.25, 0.5566, 0.25], ["F", "4e", 0, 0.25, 0.0477]], "relaxed_in": "r²SCAN+U (U = 1 eV on V)", "starting_structure": "a calculated one from the Materials Project"}, "values": {"curie_temperature_K": null, "mean_field_temperature_K": 269, "curie_weiss_temperature_K": 114, "model_keeps_the_order": null, "magnon_bandwidth_meV": null, "mean_spins_with_what_they_induce_μB": {"V1": 2.0, "V2": 1.0}, "chief_couplings": [{"pair": "V1–V1", "distance_Å": 2.96, "neighbours": 2, "J_meV": -17.8}, {"pair": "V2–V2", "distance_Å": 3.03, "neighbours": 2, "J_meV": 15.9}, {"pair": "V2–V2", "distance_Å": 4.19, "neighbours": 2, "J_meV": -0.6}, {"pair": "V2–V2", "distance_Å": 5.93, "neighbours": 2, "J_meV": -0.7}, {"pair": "V1–V2", "distance_Å": 3.41, "neighbours": 2, "J_meV": 10.2}, {"pair": "V1–V2", "distance_Å": 3.49, "neighbours": 4, "J_meV": 10.3}, {"pair": "V1–V2", "distance_Å": 3.97, "neighbours": 2, "J_meV": 0.6}, {"pair": "V1–V2", "distance_Å": 5.46, "neighbours": 4, "J_meV": 0.6}]}, "measured": ["Measured on V2O3F (rutile, P42/mnm): Curie-Weiss temperature -70 K."], "ground_state": {"method": "r²SCAN+U", "program": "dft", "energy_above_hull_meV_per_atom": 0, "magnetic_order": "ferromagnetic"}, "notes_on_the_results": {"notes": ["The couplings are from the energies of collinear orders, with the relaxed crystal held. 26 runs were made, in cells of up to 24 atoms, of which 2 are left out, for moments that changed their sizes or directions. The k-meshes have 96 to 192 points.", "They are fitted to E = −Σ J e·e over pairs of unit vectors, so a positive J favours parallel spins. There are 16 couplings, out to 5.9 Å, which take in those of longer bonds. Of the couplings, 8 are too small to tell from none, and taken as none. The fit misses the energies by 0.40 meV per spin, where those energies span 66 meV per spin. With only 7 of the couplings it misses by 0.92, so the others may be standing in for something else, and the results are rough.", "All of one atom's couplings add up to: V1 +29.5, V2 +94.3 meV.", "Cooled in UppASD, the model ends in a spiral or canted state, 0.13 meV per spin below this order. That gain is 0.4% of the cooled state's energy. In that state the V1–V1 pairs at 2.96 Å that are parallel in this order have a mean cosine of +0.68, and the V1–V2 pairs at 3.49 Å that are parallel in this order have a mean cosine of +0.92. The gain is under twice what the fit misses its own energies by, so it doesn't show which state is really lower.", "In a classical Monte Carlo (UppASD) the cooled state orders at 178 K, against 269 K in mean field. Since that state isn't the collinear order that was calculated, only the mean-field figure, which is nearly the same for both, is given as a value.", "With the same couplings, quantum spins that all had one S would have mean-field and Curie–Weiss temperatures (S + 1)/S times as large as these classical ones. But the model's moments differ in size, and if the real spins do too, no such factor holds.", "The remaining notes are on the crystal's structure and ground state.", "The gap depends on the magnetic order: on the k-points of the final runs in r²SCAN+U, an order with opposed spins at +1.6 meV per V has a gap about 0.8 eV wider than the given order's."]}, "run_times": {"this_property": ["r²SCAN+U single point, 5 runs (12 atoms, 192 k-points, spin-polarised): 19 to 49 s each on 4 vCPUs (AMD EPYC), summing to 2.5 min.", "r²SCAN+U single point, 21 runs (24 atoms, 96 k-points, spin-polarised): 10 to 33 s each on 16 vCPUs (AMD EPYC), summing to 7.0 min.", "UppASD, classical Heisenberg Monte Carlo temperature scan with the model's ground state (4 spins and 32 couplings per cell, supercells of some thousands of spins): 46 s on 16 vCPUs (AMD EPYC).", "Together these used 2.2 vCPU-hours."]}}